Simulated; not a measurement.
{"formula": "Mg4ScNb3N8", "space_group": "R-3m", "property": "plasma frequency and Fermi velocity", "method": {"name": "r²SCAN", "program": "The DFT code and BoltzTraP2 26.3.1", "known_error": "In our tests on 28 metals, its plasma frequencies missed the measured ones by 13% in the median and were mostly too high, most of all in the magnets Fe and FeSn, at 1.7 and 2.6 times the measured."}, "notes": ["BoltzTraP2 interpolated the bands from 146 irreducible k-points. The sums over the Fermi surface are at 300 K, without spin–orbit coupling. The plasma frequency is Drude's, unscreened. All electrons are taken to have one mean free path λ, which isn't calculated. Correlations that make electrons heavier are left out."], "values": {"plasma_frequency_eV": 3.79, "rms_fermi_velocity_1e5_m_per_s": 5.01, "resistivity_times_mean_free_path_1e-16_ohm_m2": 18.0, "lowest_plasma_frequency_eV": 2.71, "highest_plasma_frequency_eV": 4.23, "resistivity_times_mean_free_path_along_best_axis_1e-16_ohm_m2": 14.7, "resistivity_times_mean_free_path_along_worst_axis_1e-16_ohm_m2": 32.4}, "structure": {"cell": {"a": 6.178, "c": 15.298}, "sites": [["Mg", "3a", 0, 0, 0], ["Mg", "9e", 0.5, 0, 0], ["Sc", "3b", 0, 0, 0.5], ["Nb", "9d", 0.5, 0, 0.5], ["N", "6c", 0, 0, 0.2476], ["N", "18h", 0.1629, 0.8371, 0.0871]], "relaxed_in": "r²SCAN", "starting_structure": "a calculated one from the Alexandria database"}, "ground_state": {"method": "r²SCAN", "program": "dft", "energy_above_hull_meV_per_atom": 57, "magnetic_order": "none"}, "notes_on_the_results": {"notes": ["The plasma frequency is 4.23 eV in the ab plane and 2.71 along c, with a root mean square of 3.79. On their own k-mesh, these sums have 0.23 states per eV and atom at the Fermi level.", "The resistivity times λ is 14.7 × 10⁻¹⁶ Ω m² in the ab plane and 32.4 along c, with a harmonic mean of 18.0.", "The remaining notes are on the crystal's structure and ground state.", "The ground state's Fermi level lies about 1.1 eV above a gap of about 0.5 eV, with 2 electrons between them for every 16 atoms."]}, "run_times": {"this_property": ["r²SCAN single point with band energies, 3 runs (16 atoms, 320 k-points): from 7 s (bands at 49 k-points) to 19 s (bands at 320 k-points) on 16 vCPUs, summing to 38 s.", "BoltzTraP2, band interpolation and Boltzmann transport, 2 runs (16 atoms, 3 bands): 2 s (49 irreducible k-points) and 3 s (146 irreducible k-points) on 4 vCPUs (AMD EPYC).", "Together these used 10 vCPU-minutes."]}}